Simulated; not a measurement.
{"formula": "TiTa3(PO4)6", "space_group": "P1", "property": "Bader charges", "method": {"name": "r²SCAN+U (U = 1.4 eV on Ti), with Bader's analysis of the density", "program": "our DFT code", "known_error": "In our tests on over 100 crystals, our DFT code's and VASP's mean charges of an element differed by 0.01 e in the median, and by about 0.3 e at most, in perchlorates, where our DFT code's match a calculation with all the electrons."}, "notes": ["Sites are numbered by element in the order of the structure's list, and are given only where an element's atoms differ by 0.05 e or more.", "A Bader charge is not an oxidation state: in a salt it's usually smaller, and in an alloy it also counts how the atoms share the space.", "Our own script averages the atoms' charges, and gives any maximum of the density on a bond between two like atoms of a non-metal or metalloid to those atoms.", "The values leave out spin–orbit coupling.", "The remaining notes are on the crystal's structure and ground state.", "r²SCAN+U can choose the wrong magnetic order, or give one to a crystal that really has none.", "A U can give moments to a compound with one d electron that really has none, as it does the metal SrVO₃, and VO₂, whose ions really pair.", "With a U, an order of the d orbitals can distort a crystal far more than it really does."], "caution": "The crystal's structure or ground state is in some doubt; see the notes after the results.", "structure": {"cell": {"a": 8.674, "b": 8.681, "c": 8.935, "alpha": 90.17, "beta": 118.78, "gamma": 119.96}, "sites": [["Ti", "1a", 0, 0, 0], ["Ta", "1a", 0.0007, 0.4995, 0.4998], ["Ta", "1a", 0.5689, 0.2837, 0.852], ["Ta", "1a", 0.5692, 0.7844, 0.3498], ["P", "1a", 0.0673, 0.3935, 0.1716], ["P", "1a", 0.0683, 0.1753, 0.6795], ["P", "1a", 0.5015, 0.1079, 0.1752], ["P", "1a", 0.5064, 0.8913, 0.6811], ["P", "1a", 0.7836, 0.6737, 0.1735], ["P", "1a", 0.7883, 0.6131, 0.6794], ["O", "1a", 0.0561, 0.1583, 0.8396], ["O", "1a", 0.0558, 0.217, 0.1468], ["O", "1a", 0.0721, 0.4373, 0.341], ["O", "1a", 0.0899, 0.3568, 0.6435], ["O", "1a", 0.2667, 0.1903, 0.7069], ["O", "1a", 0.2746, 0.5639, 0.2001], ["O", "1a", 0.287, 0.7307, 0.6411], ["O", "1a", 0.3152, 0.0958, 0.1545], ["O", "1a", 0.4932, 0.928, 0.2], ["O", "1a", 0.5054, 0.8605, 0.5104], ["O", "1a", 0.5178, 0.0742, 0.7072], ["O", "1a", 0.5211, 0.1376, 0.0129], ["O", "1a", 0.6301, 0.4939, 0.01], ["O", "1a", 0.633, 0.4415, 0.706], ["O", "1a", 0.6399, 0.7109, 0.1994], ["O", "1a", 0.6502, 0.6402, 0.5069], ["O", "1a", 0.6803, 0.8964, 0.844], ["O", "1a", 0.7116, 0.2695, 0.3456], ["O", "1a", 0.8701, 0.0081, 0.5071], ["O", "1a", 0.8778, 0.3835, 0.0092], ["O", "1a", 0.9014, 0.6303, 0.3424], ["O", "1a", 0.917, 0.5592, 0.6466], ["O", "1a", 0.9397, 0.7852, 0.8403], ["O", "1a", 0.9412, 0.837, 0.1536]], "relaxed_in": "r²SCAN+U (U = 1.4 eV on Ti)", "starting_structure": "a guess, made by putting other elements into another crystal's structure, and relaxing or resizing it with learned potentials"}, "values": {"mean_charges_e": {"Ti": 2.22, "Ta": 3.18, "P": 3.92, "O": -1.47}, "charges_of_unlike_sites_e": {"O1": -1.53, "O2": -1.51, "O3": -1.47, "O4": -1.45, "O5": -1.44, "O6": -1.44, "O7": -1.45, "O8": -1.52, "O9": -1.44, "O10": -1.47, "O11": -1.44, "O12": -1.46, "O13": -1.46, "O14": -1.45, "O15": -1.44, "O16": -1.47, "O17": -1.53, "O18": -1.46, "O19": -1.47, "O20": -1.47, "O21": -1.47, "O22": -1.45, "O23": -1.52, "O24": -1.51}, "mean_basin_volumes_Å3": {"Ti": 8.0, "Ta": 8.9, "P": 2.8, "O": 16.4}}, "ground_state": {"method": "r²SCAN+U", "program": "our DFT code", "energy_above_hull_meV_per_atom": 0, "magnetic_order": "ferromagnetic", "kind_of_order_is_decided_in_this_method": false}, "notes_on_the_results": {"notes": ["The basins leave out 8% of the cell, where the density is under 0.001 electrons per bohr³.", "The remaining notes are on the crystal's structure and ground state.", "The crystal's structure is within 0.1 Å of space group R3.", "The crystal's relaxation began in space group R3 with 34 atoms in the primitive cell, and didn't keep that symmetry.", "The magnetic order is undecided, since the lowest states are too close to rank with confidence. The spins lie 8.7 Å or more apart and hardly couple, so they would be paramagnetic at all but the lowest temperatures."]}, "run_times": {"this_property": ["Our DFT code, r²SCAN+U single point with Bader charges (34 atoms, 120 k-points, spin-polarised): 2.0 min on 16 vCPUs (AMD EPYC)."]}}